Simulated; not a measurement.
{"formula": "Ho6WO12", "space_group": "R-3", "property": "band gap", "method": {"name": "HSE06, without phonons or spin–orbit coupling, but for the values that name the coupling", "program": "our DFT code"}, "notes": ["HSE06's band edges were sought on its k-mesh, at points where the ground state's bands lie at or near their edges, and where its own levels pointed to a narrower gap. So a place that symmetry doesn't fix is usually taken from those bands, and is only rough.", "Real 4f levels can lie within the gap, and absorb light below it.", "Coordinates of k are in the reciprocal axes of the conventional cell.", "The remaining notes are on the crystal's structure and ground state.", "Ho is calculated as trivalent, with its 4f electrons held in the core, so their moment and levels are left out. Its PAW file is pslibrary's, regenerated with an added f projector that was set by agreement with VASP.", "The ground state's values with spin–orbit coupling are our DFT code's without it, plus the changes that VASP finds in r²SCAN, since our DFT code can't add it with our PAW files that hold 4f electrons in the core."], "caution": "The crystal's structure or ground state is in some doubt; see the notes after the results.", "structure": {"cell": {"a": 9.699, "c": 9.251}, "sites": [["Ho", "18f", 0.0416, 0.2547, 0.643], ["W", "3a", 0, 0, 0], ["O", "18f", 0.0323, 0.2227, 0.3999], ["O", "18f", 0.037, 0.1835, 0.8872]], "relaxed_in": "r²SCAN", "starting_structure": "a measured one from the Crystallography Open Database"}, "values": {"band_gap_eV": 4.44, "gap_type": "indirect", "valence_top_at": "near k = (0.47, −0.4, 0.17)", "conduction_bottom_at": "near k = (0, 0, 1)", "least_direct_gap_eV": 4.51, "least_direct_gap_at": "near k = (0.55, 0.31, 0.06)", "band_gap_with_spin_orbit_eV": 4.33, "least_direct_gap_with_spin_orbit_eV": 4.39}, "ground_state": {"method": "r²SCAN", "program": "our DFT code", "energy_above_hull_meV_per_atom": 0, "band_gap_eV": 3.38, "band_gap_with_spin_orbit_eV": 3.27, "magnetic_order_without_4f_moments": "none"}, "notes_on_the_results": {"notes": ["The gap with spin–orbit coupling is HSE06's, less the 0.11 eV that the coupling takes from the gap in VASP's r²SCAN on this structure. That is only an estimate, and may be too wide, since VASP's band edges weren't searched for. The least direct gap with it is estimated in the same way. The coupling can't be added in our DFT code, since our PAW files with 4f electrons in the core are only scalar-relativistic.", "The remaining notes are on the crystal's structure and ground state.", "The ground state's band edges weren't searched for again with spin–orbit coupling, so its gap with that may be too wide."], "on_the_method": {"known_error": "In our tests on 35 oxides of early transition metals to which it gave over 4 eV, HSE06's gap was always wider than the measured one, mostly an edge of absorption, by 1.0 eV on average."}}, "run_times": {"this_property": ["Our DFT code, HSE06 single point with band energies (19 atoms, 3×3×3 k-mesh, bands at 6 k-points): 2.6 min on 16 vCPUs (AMD EPYC)."]}}